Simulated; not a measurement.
{"formula": "Na2PbCeBr8", "space_group": "P2/m", "property": "orbital make-up of the electronic states", "method": {"name": "r²SCAN+rVV10, with Löwdin's projections of the states", "program": "our DFT code", "known_error": "In our tests on 61 crystals, our DFT code and VASP agreed within 0.05 eV on a centre and 1 point on a share nine times in ten, but another choice of orbitals often changes a share by 10 to 60% of itself, and typically moves a centre by 0.1 eV, or by 0.3 for an early metal's d and 0.7 for a metal's p."}, "notes": ["Our DFT code projects the states on free atoms' orbitals, made orthogonal by Löwdin's method, and our own script averages over energy, so counts and shares are approximate.", "A shell's centre is the mean energy of the middle 80% of its filled states, over all its element's atoms, and its marks are the means around their 10% and 90% points. Its count includes its share of the bonds, so a formally empty shell has one too.", "Energies are from the valence-band top, and states are counted down to −12 eV, or −17 for Pb 6s, Pb 6p, Ce 5d and Br 4p. A shell may have gaps between its marks, so its centre is a mean and needn't be a level. Weight in a distant band can pull a mark far out, and the centre too.", "The shares of the highest filled and the lowest empty state are means over any states that are degenerate with them. Those within 0.3 eV can differ, since a flatter band nearby can outweigh that state.", "The rest of the states lies in shells that aren't named, such as most elements' outer s, or in no orbital, as between the atoms. Most metals' empty p shells aren't projected on, so their neighbours' counts and shares take in part of that weight.", "The d shell of Ce is wide enough to take in part of the neighbours' states, so its weight in the filled states can be too high.", "These states are calculated without spin–orbit coupling, which would split Br 4p, Ce 4f and Pb 6p.", "The remaining notes are on the crystal's structure and ground state.", "r²SCAN leaves the 4f electron of trivalent Ce at the Fermi level, which can make an insulator a metal. A partly filled 4f shell has several states in r²SCAN, and a calculation can end in one that is up to 0.1 eV per atom above the lowest.", "Without spin–orbit coupling, the gap in r²SCAN+rVV10 of a compound of Pb, Bi or Po can be far wider than the real one, as it is in PbTe and Bi₂Te₃."], "caution": "The crystal's structure or ground state is in some doubt; see the notes after the results.", "values": {"filled_shells": {"Pb 6s": {"electrons_per_atom": 2.0, "centre_eV": -6.67, "lower_mark_eV": -8.0, "upper_mark_eV": -0.9}, "Pb 6p": {"electrons_per_atom": 1.3, "centre_eV": null, "lower_mark_eV": null, "upper_mark_eV": -1.9}, "Ce 5d": {"electrons_per_atom": 2.0, "centre_eV": null, "lower_mark_eV": null, "upper_mark_eV": -2.0}, "Ce 4f": {"electrons_per_atom": 1.0, "centre_eV": -1.78, "lower_mark_eV": -2.4, "upper_mark_eV": -0.8}, "Br 4p": {"electrons_per_atom": 5.4, "centre_eV": -2.01, "lower_mark_eV": -3.2, "upper_mark_eV": -0.9}}, "shares_within_0.3_eV_of_the_valence_band_top_percent": {"Br 4p": 83, "Pb 6s": 11, "Ce 4f": 4, "Ce 5d": 1, "Pb 6p": 1, "the rest": 1}, "shares_within_0.3_eV_of_the_conduction_band_bottom_percent": {"Ce 4f": 96, "Br 4p": 4}, "shares_of_the_highest_filled_state_percent": {"Br 4p": 74, "Ce 4f": 14, "Pb 6s": 11, "the rest": 1}, "shares_of_the_lowest_empty_state_percent": {"Ce 4f": 100}}, "structure": {"cell": {"a": 6.558, "b": 8.795, "c": 6.923, "beta": 91.98}, "sites": [["Na", "2i", 0, 0.2413, 0], ["Pb", "1g", 0.5, 0, 0.5], ["Ce", "1h", 0.5, 0.5, 0.5], ["Br", "2m", 0.2425, 0, 0.1499], ["Br", "2n", 0.251, 0.5, 0.1668], ["Br", "4o", 0.2579, 0.2701, 0.6523]], "relaxed_in": "r²SCAN+rVV10", "starting_structure": "a calculated one from the Alexandria database"}, "ground_state": {"method": "r²SCAN+rVV10", "program": "our DFT code", "energy_above_hull_meV_per_atom": 44, "magnetic_order": "none"}, "notes_on_the_results": {"notes": ["Part of Pb 6p lies far down, among the s bands, which pull its lower mark down to −13.9 eV, and can pull its centre too, which comes out at −3.98 eV, so neither is given as a value.", "Part of Ce 5d lies far down, among the s bands, which pull its lower mark down to −14.5 eV, and can pull its centre too, which comes out at −4.12 eV, so neither is given as a value.", "The remaining notes are on the crystal's structure and ground state.", "Its Ce comes out tetravalent, with no moment, which is doubtful in a compound without N, O, F or Cl: in our tests Ce was trivalent in all 30 such compounds that had a gap and a measured structure, though most of their formulas ask for that. So the real crystal, if it exists, may have moments on Ce, and then a narrower gap or none, whatever the method's usual error."]}, "run_times": {"this_property": ["Our DFT code, r²SCAN+rVV10 single point with density of states (12 atoms, 100 k-points, 504-point k-mesh for the density of states): 2.1 min on 16 vCPUs (Intel Xeon)."]}}